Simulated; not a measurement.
{"title": "GeH₄(g) + NH₂* → NH(GeH₃)* + H₂(g), at a surface Ga atom on GaN(10-10)", "sort": "exchange with a surface group", "process": "epitaxy on GaN from the vapour, or its doping, pretreatment or contamination", "equation": "GeH₄(g) + NH₂* → NH(GeH₃)* + H₂(g)", "surface": "GaN(10-10): the unreconstructed m-plane. It is clean but for the reacting site. The site is two bonded surface atoms (Ga and N), of which the first bears NH₂ and the second H. The step takes place at the first of those two atoms. In the equation, * marks a group on the surface.", "molecules": ["germane"], "series": [{"series": "exchange with a surface group, as the reaction changes (crystal: GaN; face: (10-10); cover of the other sites: none; other atom's group: H; at a surface Ga atom)", "what_changes": "the reaction", "here": "GeH₄(g) + NH₂* → NH(GeH₃)* + H₂(g)"}, {"series": "exchange with a surface group, as the crystal changes (reaction: GeH₄(g) + NH₂* → NH(GeH₃)* + H₂(g); face: (10-10); cover of the other sites: none; other atom's group: H)", "what_changes": "the crystal", "here": "GaN, at a surface Ga atom"}], "method": {"slab": "The slab has 6 atomic layers, and was built at the bulk's r²SCAN+rVV10 lattice constants. Its lowest two layers are held, as is the underside's ending of H. The top's reconstruction and cover were chosen, and weren't tested against others. For this record DFT relaxed all but the 48 held atoms of the slab's 116 (Ga₄₈N₄₉H₁₉), in a periodic cell of 12.71 by 10.35 Å at 90° (1.32 nm²) that is 25 Å high.", "dft": "Plane-wave PAW DFT in our DFT code, with a cutoff of 510 eV (around which the plane waves fade out), a 2×2 mesh of k-points shifted from Γ by 0.5 and 0.5 of a step, Gaussian smearing of 0.02 eV and a dipole correction. Each gas is one molecule in a box, at the same cutoff. Structures were converged on r²SCAN+rVV10's own forces, to 0.03 eV/Å unless a doubt says otherwise, by our optimiser, in which a learned potential only chooses the next point. Each energy is then a single point with a search for lower electronic states, magnetic ones included. The values in HSE06-D3(BJ), rev-vdW-DF2, RPBE and ωB97M-V are such single points on r²SCAN+rVV10's structures, and not those methods' own minima or saddles. RPBE has no dispersion term, so can put a state that dispersion binds, as it does a large adsorbed molecule, far too high.", "search": "Paths were searched with the potential PET-MAD (PET-MAD-S 1.6, learned from r²SCAN without spin), with D3(BJ) added. From 4 choices of reacting atoms it relaxed 112 poses with the bonds half made, tried to climb from 18 of them to saddles, and drove the bonds from 10 other starts, and found 4 paths, repeats included. The choices were of these sorts: the two bonds swap partners; the molecule's Ge atom gives one of its own H atoms to the leaving group, and takes the surface's. 2 of the lowest paths were then tried in DFT. The record gives one that runs downhill from the gas if there is one, and otherwise the lowest, preferring those without side reactions. Each saddle has a negative curvature in DFT, and was followed down on both sides. A lower path, or another reaction altogether, may exist. Any barrier between the gas and the path's start wasn't searched for in DFT.", "zero_point_terms": "They are harmonic, from the vibrations of 9 atoms at and around the reacting bonds, with all the others held. Each is for r²SCAN+rVV10's own states, and needn't suit a method whose value is between others.", "warnings": "The optimiser's points go through the program's interface for dynamics, which can warn of a trajectory's energy whenever the search jumps to an unrelated structure. A real change of electronic state at a given structure shows against its single point, and is then listed as a doubt."}, "known_errors": ["This sort of step hasn't been checked against measurements. Where 17 of our saddles' energies from the gas were set against experiments, mostly for small molecules on silicon and metals, r²SCAN+rVV10 was off by 0.38 eV on average (70% of their mean size), and too low in 16. On the same structures the error was 0.30 eV (55%) in rev-vdW-DF2, 0.28 eV (51%) in RPBE.", "In 94 random steps of this kind, a second search with two to four times the tries found a path more than 0.1 eV lower, or one with no barrier, in 6, where barriers averaged 1.0 eV. Six slower ones hadn't ended, and neither search can find a mechanism that wasn't among its routes.", "On our structures, mostly of non-metals, VASP's single points repeated 133 of r²SCAN+rVV10's barriers to 0.008 eV on average (1% of their mean size), and 159 reaction energies to 0.012 eV (1%). A finer k-mesh moved such values by under 0.01 eV on average (under 1%), and by 0.17 eV at most.", "Energies are electronic ones, extrapolated to no smearing, with no zero-point, thermal or entropy terms and no spin–orbit coupling. They hold for this slab and coverage, and the slab's size wasn't varied for this case."], "doubts": ["Some of these results are doubtful; see the notes after them."], "reacting_bonds": {"site_and_mechanism": "the two bonds swap partners", "bonds_to_form": ["Ge117–N114", "H118–H115"], "bonds_to_break": ["Ge117–H118", "N114–H115"]}, "outcome": "Two saddles were found on the path.", "values": [{"quantity": "barrier", "definition": "The energy of saddle 2 less that of intermediate 2. It's the path's largest rise from a minimum to a later saddle.", "eV": {"r²SCAN+rVV10": 0.97, "HSE06-D3(BJ)": 1.02, "rev-vdW-DF2": 0.94, "RPBE": 0.95, "ωB97M-V": 1.17}, "agreement": "The slab's 4 methods with dispersion span 0.23 eV, or 24% of r²SCAN+rVV10's value.", "zero_point_term_to_add_eV": {"r²SCAN+rVV10": -0.14}}, {"quantity": "saddle's energy from the gas", "definition": "The energy of saddle 2 less that of the reactants apart. It's negative where the saddle lies below the gas's level.", "eV": {"r²SCAN+rVV10": -0.04, "HSE06-D3(BJ)": -0.11, "rev-vdW-DF2": 0.09, "RPBE": 0.67, "ωB97M-V": 0.13}, "agreement": "The slab's 4 methods with dispersion disagree on the sign, and span 0.24 eV. RPBE, without dispersion, has the opposite sign to r²SCAN+rVV10.", "zero_point_term_to_add_eV": {"r²SCAN+rVV10": -0.08}}, {"quantity": "reverse barrier", "definition": "The energy of saddle 1 less that of intermediate 2. It's the largest such rise on the way back from the path's end.", "eV": {"r²SCAN+rVV10": 0.88, "HSE06-D3(BJ)": 0.88, "rev-vdW-DF2": 0.84, "RPBE": 0.71, "ωB97M-V": 1.01}, "agreement": "The slab's 4 methods with dispersion span 0.17 eV, or 19% of r²SCAN+rVV10's value.", "zero_point_term_to_add_eV": {"r²SCAN+rVV10": -0.01}}, {"quantity": "adsorption energy", "definition": "The energy of the path's start less that of the reactants apart. It's negative where the gas binds. The value includes a change of the surface's own, in which Ga3–N114 parted. Only places near the reacting sites were searched.", "eV": {"r²SCAN+rVV10": -0.45, "HSE06-D3(BJ)": -0.58, "rev-vdW-DF2": -0.31, "RPBE": 0.09, "ωB97M-V": -0.47}, "agreement": "The slab's 4 methods with dispersion agree on the sign, and span 0.27 eV, or 60% of r²SCAN+rVV10's value. RPBE, without dispersion, has the opposite sign to r²SCAN+rVV10.", "zero_point_term_to_add_eV": {"r²SCAN+rVV10": 0.02}}, {"quantity": "reaction energy", "definition": "The energy of the products apart less that of the reactants apart. It's negative where the step releases energy. The surface after was relaxed from this path's end, and may not be in its lowest form.", "eV": {"r²SCAN+rVV10": -0.18, "HSE06-D3(BJ)": -0.24, "rev-vdW-DF2": -0.08, "RPBE": 0.31, "ωB97M-V": -0.12}, "agreement": "The slab's 4 methods with dispersion agree on the sign, and span 0.16 eV, or 89% of r²SCAN+rVV10's value. RPBE, without dispersion, has the opposite sign to r²SCAN+rVV10.", "zero_point_term_to_add_eV": {"r²SCAN+rVV10": -0.19}}, {"quantity": "reaction energy before anything leaves", "definition": "The energy of the path's end less that of the reactants apart.", "eV": {"r²SCAN+rVV10": -0.35, "HSE06-D3(BJ)": -0.43, "rev-vdW-DF2": -0.19, "RPBE": 0.37, "ωB97M-V": -0.32}, "agreement": "The slab's 4 methods with dispersion agree on the sign, and span 0.24 eV, or 69% of r²SCAN+rVV10's value. RPBE, without dispersion, has the opposite sign to r²SCAN+rVV10.", "zero_point_term_to_add_eV": {"r²SCAN+rVV10": -0.09}}, {"quantity": "desorption energy of what leaves", "definition": "The energy of the products apart less that of the path's end. It includes the surface's relaxation afterwards, and no barrier to it was searched for.", "eV": {"r²SCAN+rVV10": 0.17, "HSE06-D3(BJ)": 0.19, "rev-vdW-DF2": 0.11, "RPBE": -0.06, "ωB97M-V": 0.19}, "agreement": "The slab's 4 methods with dispersion agree on the sign, and span 0.08 eV, or 47% of r²SCAN+rVV10's value. RPBE, without dispersion, has the opposite sign to r²SCAN+rVV10.", "zero_point_term_to_add_eV": {"r²SCAN+rVV10": -0.1}}], "rate_constants": {"about": "log₁₀ of rates in s⁻¹ over one saddle at one site, by harmonic transition-state theory. Each takes its method's energies, and r²SCAN+rVV10's quantum vibrations of the atoms that the zero-point terms cover, with those under 50 cm⁻¹ raised to that. The spread is that of the methods with dispersion. It isn't the whole error, since tunnelling, other paths, anharmonic motion and the other atoms' entropy are left out. None is given where a barrier is too low for the theory, or from a molecule that the method binds by under 3kT. They haven't been checked against measurements, and aren't rates of growth or etching.", "tables": [{"of": "From the gas over saddle 2. It's for a free site and an ideal gas at 1 Torr, and holds while adsorbed molecules mostly desorb again. None is given where they would mostly fill the site.", "rates": [{"celsius": 700, "log10_per_second": {"r²SCAN+rVV10": 3.1, "HSE06-D3(BJ)": 3.5, "rev-vdW-DF2": 2.4, "RPBE": -0.6, "ωB97M-V": 2.2}, "spread_in_decades": 1.3}, {"celsius": 900, "log10_per_second": {"r²SCAN+rVV10": 3.1, "HSE06-D3(BJ)": 3.4, "rev-vdW-DF2": 2.6, "RPBE": 0.0, "ωB97M-V": 2.4}, "spread_in_decades": 1.0}, {"celsius": 1100, "log10_per_second": {"r²SCAN+rVV10": 3.1, "HSE06-D3(BJ)": 3.4, "rev-vdW-DF2": 2.7, "RPBE": 0.5, "ωB97M-V": 2.5}, "spread_in_decades": 0.9}]}, {"of": "From intermediate 2 over saddle 2.", "rates": [{"celsius": 700, "log10_per_second": {"r²SCAN+rVV10": 8.5, "HSE06-D3(BJ)": 8.2, "rev-vdW-DF2": 8.6, "RPBE": null, "ωB97M-V": 7.5}, "spread_in_decades": 1.1}, {"celsius": 900, "log10_per_second": {"r²SCAN+rVV10": 9.3, "HSE06-D3(BJ)": 9.1, "rev-vdW-DF2": 9.4, "RPBE": null, "ωB97M-V": 8.4}, "spread_in_decades": 1.0}, {"celsius": 1100, "log10_per_second": {"r²SCAN+rVV10": 9.9, "HSE06-D3(BJ)": 9.7, "rev-vdW-DF2": 10.0, "RPBE": null, "ωB97M-V": 9.1}, "spread_in_decades": 0.9}]}, {"of": "Backwards from intermediate 2 over saddle 1. The molecule can desorb instead, so this doesn't rank gases by how readily they react.", "rates": [{"celsius": 700, "log10_per_second": {"r²SCAN+rVV10": 8.2, "HSE06-D3(BJ)": 8.1, "rev-vdW-DF2": 8.3, "RPBE": 9.0, "ωB97M-V": 7.5}, "spread_in_decades": 0.8}, {"celsius": 900, "log10_per_second": {"r²SCAN+rVV10": 8.9, "HSE06-D3(BJ)": 8.9, "rev-vdW-DF2": 9.1, "RPBE": 9.6, "ωB97M-V": 8.4}, "spread_in_decades": 0.7}, {"celsius": 1100, "log10_per_second": {"r²SCAN+rVV10": 9.5, "HSE06-D3(BJ)": 9.5, "rev-vdW-DF2": 9.6, "RPBE": null, "ωB97M-V": 9.0}, "spread_in_decades": 0.6}]}]}, "notes": ["The search met a form of the surface 0.08 eV below the one that it began from, and energies count from the lower. A state that doesn't share that form may be too high by about as much.", "Where two minima follow each other on the path, the saddle between them wasn't located. They can differ in conformation or in bonding.", "A separate search over sites and conformers found no product of this equation alone that lies more than 0.05 eV below this path's."], "states": {"about": "All of these are r²SCAN+rVV10's, unless a key names another method. An atom's number is its place in the cell, and a bonded neighbour is any atom within about 1.3 times the sum of the covalent radii, which at a saddle can be a mere contact. Energies count from the surface before the step, with any arriving gas far away. An imaginary wavenumber is from DFT's curvature along a direction that the optimiser's model gave, so its size is a lower limit. Stiff vibrations are the harmonic ones above 1300 cm⁻¹, of the atoms around the reacting bonds alone. A slab's gap and edges are those of the whole thin slab at its k-points, surface states and underside included, so they aren't the material's own. Those points omit Γ, so they can overstate even the slab's gap, and serve only to compare states. Where a molecule has no bound empty level, its LUMO is a state of its box. The dipole is the whole cell's, and is positive where its positive end is on top.", "in_order": [{"state": "the surface before the step", "is": "a minimum", "lengths_Å": {"N114–H115": 1.02}, "stiff_vibrations_per_cm": [1560, 3440, 3539], "bonded_neighbours_Å": {"N114": "H116 1.02, H115 1.02, Ga2 2.02, Ga3 2.15", "H115": "N114 1.02"}, "bader_charges_e": {"N114": -1.27, "H115": 0.39}, "gap_eV": {"r²SCAN+rVV10": 2.52, "HSE06-D3(BJ)": 3.35}, "band_edges_from_the_vacuum_eV": {"r²SCAN+rVV10": {"highest_filled": -5.25, "lowest_empty": -2.73}, "HSE06-D3(BJ)": {"highest_filled": -5.68, "lowest_empty": -2.33}}, "dipole_e_Å": 0.55}, {"state": "the arriving gas", "is": "a molecule of GeH₄", "lengths_Å": {"Ge117–H118": 1.52}, "stiff_vibrations_per_cm": [2165, 2175, 2176, 2176], "bonded_neighbours_Å": {"Ge117": "H118 1.52, H121 1.52, H120 1.52, H119 1.52", "H118": "Ge117 1.52"}, "bader_charges_e": {"Ge117": 1.32, "H118": -0.33}, "homo_lumo_gap_eV": {"r²SCAN+rVV10": 8.5, "HSE06-D3(BJ)": 8.66}}, {"state": "the path's start", "is": "a minimum", "energy_eV": -0.45, "lengths_Å": {"Ge117–N114": 3.14, "H118–H115": 3.21, "Ge117–H118": 1.56, "N114–H115": 1.02}, "stiff_vibrations_per_cm": [1555, 1984, 2122, 2190, 2229, 3464, 3560], "bonded_neighbours_Å": {"N114": "H116 1.01, H115 1.02, Ga2 1.87", "H115": "N114 1.02", "Ge117": "H120 1.51, H119 1.51, H121 1.53, H118 1.56", "H118": "Ge117 1.56, Ga1 1.89"}, "bader_charges_e": {"N114": -1.29, "H115": 0.38, "Ge117": 1.39, "H118": -0.4, "sum over the atoms from the gas": 0.06}, "gap_eV": {"r²SCAN+rVV10": 2.69, "HSE06-D3(BJ)": 3.51}, "dipole_e_Å": 0.5, "other_bonds_since_the_reactants": "Ga1–H118 formed, and Ga3–N114 parted"}, {"state": "saddle 1", "is": "a saddle", "energy_eV": -0.13, "lengths_Å": {"Ge117–N114": 2.18, "H118–H115": 2.78, "Ge117–H118": 1.75, "N114–H115": 1.03}, "angles_deg": {"H118–Ge117–N114": 79, "H115–N114–Ge117": 109, "Ge117–H118–H115": 69, "N114–H115–H118": 65}, "imaginary_wavenumber_per_cm": 234, "stiff_vibrations_per_cm": [1574, 1610, 1979, 2034, 2155, 3312, 3491], "bonded_neighbours_Å": {"N114": "H116 1.02, H115 1.03, Ga2 1.94, Ge117 2.18", "H115": "N114 1.03", "Ge117": "H120 1.52, H119 1.55, H121 1.56, H118 1.75, N114 2.18", "H118": "Ga1 1.70, Ge117 1.75"}, "bader_charges_e": {"N114": -1.28, "H115": 0.42, "Ge117": 1.51, "H118": -0.43}, "gap_eV": {"r²SCAN+rVV10": 2.49, "HSE06-D3(BJ)": 3.32}, "dipole_e_Å": 0.38, "other_bonds_since_the_reactants": "Ga1–H118 formed, and Ga3–N114 parted"}, {"state": "intermediate 1", "is": "a minimum", "energy_eV": -0.84, "lengths_Å": {"Ge117–N114": 1.91, "H118–H115": 3.29, "Ge117–H118": 2.82, "N114–H115": 1.05}, "other_bonds_since_the_reactants": "Ga1–H118 formed, and Ga3–N114 parted"}, {"state": "intermediate 2", "is": "a minimum", "energy_eV": -1.01, "lengths_Å": {"Ge117–N114": 1.89, "H118–H115": 2.23, "Ge117–H118": 4.68, "N114–H115": 1.02}, "stiff_vibrations_per_cm": [1588, 1845, 2114, 2174, 2189, 2774, 3421], "bonded_neighbours_Å": {"N114": "H115 1.02, H116 1.06, Ge117 1.89, Ga2 2.01", "H115": "N114 1.02", "Ge117": "H121 1.52, H119 1.52, H120 1.53, N114 1.89", "H118": "Ga1 1.57"}, "bader_charges_e": {"N114": -1.38, "H115": 0.42, "Ge117": 1.55, "H118": -0.43}, "gap_eV": {"r²SCAN+rVV10": 2.21, "HSE06-D3(BJ)": 3.02}, "dipole_e_Å": 0.78, "other_bonds_since_the_reactants": "Ga1–H118 formed, and Ga3–N114 parted"}, {"state": "saddle 2", "is": "a saddle", "energy_eV": -0.04, "lengths_Å": {"Ge117–N114": 1.84, "H118–H115": 0.87, "Ge117–H118": 4.05, "N114–H115": 1.6}, "angles_deg": {"H118–Ge117–N114": 23, "H115–N114–Ge117": 136, "Ge117–H118–H115": 10, "N114–H115–H118": 169}, "imaginary_wavenumber_per_cm": 386, "stiff_vibrations_per_cm": [1875, 2150, 2165, 2416, 3307], "bonded_neighbours_Å": {"N114": "H116 1.03, Ge117 1.84, Ga2 1.92", "H115": "H118 0.87", "Ge117": "H119 1.52, H121 1.52, H120 1.57, N114 1.84", "H118": "H115 0.87, Ga1 1.87"}, "bader_charges_e": {"N114": -1.42, "H115": 0.28, "Ge117": 1.56, "H118": -0.3}, "gap_eV": {"r²SCAN+rVV10": 2.61, "HSE06-D3(BJ)": 3.45}, "dipole_e_Å": 0.47, "other_bonds_since_the_reactants": "Ga1–H118 formed, and Ga3–N114 parted"}, {"state": "the path's end", "is": "a minimum", "energy_eV": -0.35, "lengths_Å": {"Ge117–N114": 1.8, "H118–H115": 0.76, "Ge117–H118": 5.13, "N114–H115": 3.31}, "stiff_vibrations_per_cm": [1671, 2151, 2173, 3416, 4170], "bonded_neighbours_Å": {"N114": "H116 1.02, Ge117 1.80, Ga2 1.89", "H115": "H118 0.76", "Ge117": "H121 1.52, H119 1.52, H120 1.63, N114 1.80", "H118": "H115 0.76"}, "bader_charges_e": {"N114": -1.45, "H115": -0.04, "Ge117": 1.58, "H118": 0.04}, "gap_eV": {"r²SCAN+rVV10": 2.69, "HSE06-D3(BJ)": 3.53}, "dipole_e_Å": 0.47, "other_bonds_since_the_reactants": "Ga3–H120 formed, and Ga3–N114 parted"}, {"state": "the surface after the step", "is": "a minimum", "lengths_Å": {"Ge117–N114": 1.8}, "stiff_vibrations_per_cm": [1665, 2152, 2174, 3421], "bonded_neighbours_Å": {"N114": "H116 1.02, Ge117 1.80, Ga2 1.89", "Ge117": "H121 1.52, H119 1.52, H120 1.64, N114 1.80"}, "bader_charges_e": {"N114": -1.45, "Ge117": 1.58}, "gap_eV": {"r²SCAN+rVV10": 2.66, "HSE06-D3(BJ)": 3.5}, "band_edges_from_the_vacuum_eV": {"r²SCAN+rVV10": {"highest_filled": -5.53, "lowest_empty": -2.86}, "HSE06-D3(BJ)": {"highest_filled": -5.97, "lowest_empty": -2.47}}, "dipole_e_Å": 0.4, "other_bonds_since_the_reactants": "Ga3–H120 formed, and Ga3–N114 parted"}, {"state": "the leaving gas", "is": "a molecule of H₂", "lengths_Å": {"H118–H115": 0.74}, "stiff_vibrations_per_cm": [4429], "bonded_neighbours_Å": {"H115": "H118 0.74", "H118": "H115 0.74"}, "bader_charges_e": {"H115": 0.0, "H118": 0.0}, "homo_lumo_gap_eV": {"r²SCAN+rVV10": 10.91, "HSE06-D3(BJ)": 11.49}}]}, "structures": {"about": "Positions in Å of the reacting groups and the atoms that hold them, with the vacuum along +z. The slab is periodic in its plane, so two bonded atoms may be printed a cell apart. The minima and saddles are r²SCAN+rVV10's.", "the path's start": "Ga1 1.61 2.68 13.73; Ga2 4.75 2.53 13.98; Ga3 7.93 2.71 13.63; N114 4.59 2.00 15.76; H115 4.75 1.00 15.84; H116 5.22 2.46 16.41; Ge117 1.67 2.36 16.87; H118 1.67 1.81 15.41; H119 2.28 1.26 17.71; H120 2.39 3.68 16.93; H121 0.18 2.54 17.18", "saddle 1": "Ga1 1.63 2.66 13.86; Ga2 4.73 2.54 13.90; Ga3 7.94 2.72 13.62; N114 4.48 1.85 15.69; H115 4.49 0.83 15.56; H116 5.25 2.05 16.33; Ge117 2.76 2.37 16.92; H118 1.98 2.00 15.39; H119 3.57 1.66 18.03; H120 3.03 3.86 16.85; H121 1.31 2.17 17.46", "saddle 2": "Ga1 1.63 2.68 13.82; Ga2 4.74 2.53 13.86; Ga3 7.92 2.71 13.70; N114 4.53 1.85 15.64; H115 2.95 2.06 15.68; H116 4.54 0.83 15.50; Ge117 5.96 2.28 16.73; H118 2.09 2.11 15.55; H119 6.07 1.34 17.92; H120 7.27 2.16 15.89; H121 5.83 3.74 17.14", "the path's end": "Ga1 1.60 2.71 13.67; Ga2 4.78 2.53 13.94; Ga3 7.93 2.68 13.77; N114 4.92 1.93 15.72; H115 1.62 1.94 15.90; H116 4.74 0.92 15.68; Ge117 6.51 2.19 16.54; H118 1.55 1.26 15.58; H119 6.83 1.15 17.61; H120 7.75 2.02 15.49; H121 6.68 3.63 16.98"}, "notes_on_the_results": {"doubts": ["As relaxed, the surface differs from the surface as it was built and described: it has gained 1 Ga–N bond.", "The barrier counts from a well 0.56 eV below the whole adsorbed gas, in which a ligand has passed to the surface (Ga1–H118 formed). It isn't that of a direct exchange."]}, "run_times": ["relaxations with the learned potential PET-MAD and D3(BJ) (116 atoms): 81 s on 8 vCPUs (AMD EPYC).", "search for the step's paths with the learned potential PET-MAD and D3(BJ) (121 atoms): 2,924 s on 16 vCPUs (Intel Xeon).", "r²SCAN+rVV10 relaxation in our DFT code, with the learned potential PET-MAD choosing the steps, 6 runs (116 to 121 atoms): 56 to 181 s each on 16 vCPUs (AMD EPYC, Intel Xeon).", "r²SCAN+rVV10 single point in our DFT code, with a search for lower electronic states, 12 runs (116 to 121 atoms): 111 to 375 s each on 16 vCPUs (AMD EPYC, Intel Xeon).", "r²SCAN+rVV10 relaxation of a molecule in our DFT code, with the learned potential PET-MAD choosing the steps, 2 runs (2 to 5 atoms): 18 to 53 s each on 8 vCPUs (AMD EPYC, Intel Xeon).", "r²SCAN+rVV10 single point of a molecule in our DFT code, with a search for lower electronic states, 2 runs (2 to 5 atoms): 19 to 30 s each on 8 vCPUs (AMD EPYC, Intel Xeon).", "r²SCAN+rVV10 search for saddles and their ends in our DFT code, with the learned potential PET-MAD choosing the steps (121 atoms): 1,298 s on 16 vCPUs (AMD EPYC).", "search for the lowest product with the learned potential PET-MAD and D3(BJ) (121 atoms): 377 s on 16 vCPUs (AMD EPYC).", "rev-vdW-DF2 single point of a molecule in our DFT code, with a search for lower electronic states, 2 runs (2 to 5 atoms): 11 s each on 8 vCPUs (AMD EPYC).", "RPBE single point of a molecule in our DFT code, with a search for lower electronic states, 2 runs (2 to 5 atoms): 6 s each on 8 vCPUs (AMD EPYC).", "HSE06-D3(BJ) single point of a molecule in our DFT code, with a search for lower electronic states, 2 runs (2 to 5 atoms): 16 to 17 s each on 8 vCPUs (AMD EPYC, Intel Xeon).", "ωB97M-V single point of a molecule in our DFT code, with a search for lower electronic states, 2 runs (2 to 5 atoms): 36 to 44 s each on 8 vCPUs (AMD EPYC, Intel Xeon).", "rev-vdW-DF2 single point in our DFT code, with a search for lower electronic states (116 atoms): 136 s on 16 vCPUs (AMD EPYC).", "RPBE single point in our DFT code, with a search for lower electronic states (116 atoms): 95 s on 16 vCPUs (AMD EPYC).", "HSE06-D3(BJ) single point in our DFT code, with a search for lower electronic states (116 atoms): 28 s on one H100.", "ωB97M-V single point in our DFT code, with a search for lower electronic states (116 atoms): 64 s on one H100.", "rev-vdW-DF2 single points on 6 structures in our DFT code, with a search for lower electronic states (121 atoms): 476 s on 16 vCPUs (AMD EPYC).", "RPBE single points on 6 structures in our DFT code, with a search for lower electronic states (121 atoms): 345 s on 16 vCPUs (AMD EPYC).", "HSE06-D3(BJ) single points on 6 structures in our DFT code, with a search for lower electronic states (121 atoms): 7,169 s on 16 vCPUs (Intel Xeon).", "ωB97M-V single points on 6 structures in our DFT code, with a search for lower electronic states (121 atoms): 22,754 s on 16 vCPUs (Intel Xeon).", "r²SCAN+rVV10 force constants by finite differences in our DFT code, 7 runs (116 to 121 atoms): 304 to 2,746 s each on 16 vCPUs (AMD EPYC, Intel Xeon).", "r²SCAN+rVV10 force constants by finite differences in our DFT code, 2 runs (2 to 5 atoms): 24 to 53 s each on 8 vCPUs (AMD EPYC)."]}